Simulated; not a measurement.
{"formula": "Ag2Au4Sn3", "space_group": "C2/m", "property": "plasma frequency and Fermi velocity", "method": {"name": "r²SCAN", "program": "The DFT code and BoltzTraP2 26.3.1", "known_error": "In our tests on 28 metals, its plasma frequencies missed the measured ones by 13% in the median and were mostly too high, most of all in the magnets Fe and FeSn, at 1.7 and 2.6 times the measured."}, "notes": ["BoltzTraP2 interpolated the bands from 741 irreducible k-points. The sums over the Fermi surface are at 300 K, without spin–orbit coupling. The plasma frequency is Drude's, unscreened. All electrons are taken to have one mean free path λ, which isn't calculated. Correlations that make electrons heavier are left out."], "caution": "The crystal's structure or ground state is in some doubt; see the notes after the results.", "values": {"plasma_frequency_eV": 5.73, "rms_fermi_velocity_1e5_m_per_s": 9.36, "resistivity_times_mean_free_path_1e-16_ohm_m2": 14.6, "lowest_plasma_frequency_eV": 4.04, "highest_plasma_frequency_eV": 6.41, "resistivity_times_mean_free_path_along_best_axis_1e-16_ohm_m2": 12.0, "resistivity_times_mean_free_path_along_worst_axis_1e-16_ohm_m2": 25.9}, "structure": {"cell": {"a": 7.927, "b": 4.585, "c": 11.345, "beta": 103.52}, "sites": [["Ag", "4i", 0.2663, 0, 0.8023], ["Au", "4i", 0.1006, 0, 0.2969], ["Au", "4i", 0.3657, 0, 0.0954], ["Sn", "2a", 0, 0, 0], ["Sn", "4i", 0.4561, 0, 0.3625]], "relaxed_in": "r²SCAN", "starting_structure": "a calculated one from the Alexandria database"}, "ground_state": {"method": "r²SCAN", "program": "dft", "energy_above_hull_meV_per_atom": 88, "magnetic_order": "none"}, "notes_on_the_results": {"notes": ["The plasma frequency is 6.41 eV along b, 6.41 along a and 4.04 normal to the ab plane, with a root mean square of 5.73. On their own k-mesh, these sums have 0.32 states per eV and atom at the Fermi level.", "The resistivity times λ is 12.0 × 10⁻¹⁶ Ω m² along b, 12.0 along a and 25.9 normal to the ab plane, with a harmonic mean of 14.6.", "The remaining notes are on the crystal's structure and ground state.", "The crystal's relaxation moved far from the starting structure.", "The crystal's structure is within 0.1 Å of space group R-3m."]}, "run_times": {"this_property": ["r²SCAN single point with band energies, 5 runs (9 atoms, 243 k-points): from 12 s (bands at 107 k-points) to 52 s (bands at 741 k-points) on 16 vCPUs (Intel Xeon), summing to 2.4 min.", "BoltzTraP2, band interpolation and Boltzmann transport, 3 runs (9 atoms, 6 bands): from 12 s (267 irreducible k-points) to 13 s (107 irreducible k-points) on 4 vCPUs (AMD EPYC), summing to 37 s.", "Together these used 41 vCPU-minutes."]}}